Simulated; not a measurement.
{"formula": "C17H16N4", "space_group": "Pc", "property": "band gap under pressure", "method": {"name": "r²SCAN+rVV10, from cells of slightly less and more volume with the shape and atoms relaxed, at 0 K", "program": "dft", "known_error": "In our tests of r²SCAN on nine mostly stiff crystals without moments, the gap's dE/d ln V was on average 1.0 eV from the measured one and its dE/dP 7 meV per GPa, though a soft crystal's error per GPa can be many times that."}, "notes": ["Its molecules, chains or layers are only weakly bound to one another, so the modulus, and any slope per GPa, is rough."], "caution": "Some of these results are doubtful; see the notes after them.", "structure": {"cell": {"a": 6.778, "b": 14.115, "c": 8.426, "beta": 121.77}, "sites": [["C", "2a", 0, 0.0014, 0], ["C", "2a", 0.014, 0.3439, 0.5289], ["C", "2a", 0.0442, 0.1711, 0.535], ["C", "2a", 0.0626, 0.0917, 0.0668], ["C", "2a", 0.1309, 0.0785, 0.6055], ["C", "2a", 0.1912, 0.281, 0.223], ["C", "2a", 0.2149, 0.4132, 0.5944], ["C", "2a", 0.2158, 0.2645, 0.8289], ["C", "2a", 0.2625, 0.1082, 0.2451], ["C", "2a", 0.3204, 0.201, 0.3226], ["C", "2a", 0.3419, 0.061, 0.7764], ["C", "2a", 0.3519, 0.4261, 0.8057], ["C", "2a", 0.4035, 0.0293, 0.3441], ["C", "2a", 0.4243, 0.33, 0.903], ["C", "2a", 0.5118, 0.2153, 0.5037], ["C", "2a", 0.5613, 0.49, 0.8699], ["C", "2a", 0.8632, 0.1744, 0.3416], ["H", "2a", 0.0844, 0.2972, 0.8497], ["H", "2a", 0.1419, 0.4811, 0.5265], ["H", "2a", 0.2591, 0.196, 0.8972], ["H", "2a", 0.235, 0.4596, 0.8422], ["H", "2a", 0.3299, 0.3884, 0.5483], ["H", "2a", 0.4604, 0.1181, 0.8539], ["H", "2a", 0.4994, 0.3384, 0.0531], ["H", "2a", 0.5081, 0.4408, 0.302], ["H", "2a", 0.5576, 0.2977, 0.8844], ["H", "2a", 0.5645, 0.0406, 0.4763], ["H", "2a", 0.6545, 0.5002, 1.0211], ["H", "2a", 0.6834, 0.4579, 0.8379], ["H", "2a", 0.8432, 0.0089, 0.3648], ["H", "2a", 0.8898, 0.3707, 0.5638], ["H", "2a", 0.9248, 0.333, 0.3786], ["H", "2a", 0.955, 0.1506, 0.9837], ["N", "2a", 0.0829, 0.3471, 0.1407], ["N", "2a", 0.0998, 0.253, 0.6259], ["N", "2a", 0.6694, 0.2239, 0.6557], ["N", "2a", 0.7128, 0.1697, 0.1874]], "relaxed_in": "r²SCAN+rVV10", "starting_structure": "a measured one from the Crystallography Open Database"}, "values": {"gap_slope_with_pressure_meV_per_GPa": 28.0, "gap_slope_with_log_volume_eV": -0.33, "least_direct_gap_slope_with_log_volume_eV": -0.36, "hydrostatic_bulk_modulus_GPa": 11.7}, "ground_state": {"method": "r²SCAN+rVV10", "program": "dft", "energy_above_hull_meV_per_atom": 239, "band_gap_eV": 1.33, "magnetic_order": "none"}, "notes_on_the_results": {"notes": ["With 2% less and more volume (steps of 0.02 in ln V), and the shape and atoms relaxed, the pressure changes by +0.26 and −0.21 GPa, which is a bulk modulus of 11.7 GPa. Each 1% of volume changes a by 0.50%, b by 0.18% and c by 0.39%, and the angles too.", "The r²SCAN+rVV10 gap changes by +7 meV when squeezed and by −6 meV when stretched, so dE/d ln V is −0.33 eV and dE/dP is 28.0 meV per GPa.", "The least direct gap changes by +8 meV when squeezed and by −6 meV when stretched, so its dE/d ln V is −0.36 eV and its dE/dP is 30.3 meV per GPa.", "A slope of under 1 eV in the volume is within the method's error, so even its sign is unsure.", "The remaining notes are on the crystal's structure and ground state.", "In our tests on crystals of molecules, so narrow a gap in r²SCAN+rVV10 was typically 25 to 40% narrower than HSE06's, which may itself be too narrow."]}, "run_times": {"this_property": ["r²SCAN+rVV10 relaxation in a fixed cell, 9 runs (74 atoms, 60 k-points): from 49 s (1 step) to 4.0 min (10 steps) on 16 vCPUs (Intel Xeon), summing to 18 min.", "r²SCAN+rVV10 single point with band energies, 3 runs (74 atoms, bands at 47 k-points): from 30 s (20 k-points) to 46 s (12 k-points) on 16 vCPUs (Intel Xeon), summing to 1.8 min.", "Together these used 5.4 vCPU-hours."]}}